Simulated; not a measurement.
{"material": "amorphous Ge₄₀Te₃₉S₂₁", "family": "selector and phase-change alloys", "design": {"base": "Ge", "second": "Te", "second_percent": 39, "third": "S", "third_percent": 21, "fourth": null, "fourth_percent": 0}, "nominal_atomic_percent": {"Ge": 40.0, "S": 21.0, "Te": 39.0}, "method": "One cell of this glass, which learned potentials quenched from the melt and DFT then relaxed. One cell's values scatter about the glass's. The melts were cooled under a load, which was chosen to bring six trial glasses near their measured densities. So fast a quench leaves more disorder than a real glass has, and the composition may really crystallise or unmix. VASP then calculated the cells in r²SCAN+rVV10 at one k-point, without spin. A cell counts as relaxed if no force is over 0.15 eV/Å. A learned potential proposes how the ions follow a strain or a field, and directions in which it slides are pinned. That can leave one cell's modulus a fifth too high. The moduli are Voigt's averages, an upper bound. Neighbours are counted within 0.4 Å of the sum of their covalent radii but not across four-membered rings, and their means are over the atoms. The mean bond length averages each kind of bond's median. The formation energy is from the elements' crystals and molecules, whose runs had their own cutoff and k-meshes, with no correction. The electrons' responses are plain r²SCAN's. The spectrum is of independent electrons on a finer mesh, with the empty bands raised by HSE06's shift. Tauc's line is fitted where α is 100,000 to 400,000 per cm. The index is at 1550 nm, from that spectrum alone. The index leaves out the defects' absorption, below the Tauc gap or under 0.25 eV in r²SCAN. A nearly gapless cell's index can be a fifth from the others'.", "check_against_measurements": {"summary": "Against measurements on chalcogenide films and glasses, this method's mean error, and its root-mean-square error in a change, were: density 3% low and 4% (32 cases, and 1 with no value); Young's modulus 14% low and 20% (32 cases); index 7% high and 11% (18 cases); dielectric constant κ 4% high and 24% (8 cases, and 2 with no value); Tauc gap 22% low and 29% (27 cases). Over amorphous materials of all sorts, they were 1% high and 2% for 50 bond lengths, and 1% high and 13% for 53 coordination numbers. Between like materials the Tauc gap did no better than predicting no change. There were too few cases to judge dielectric constant κ. No formation energy or thermal conductivity was compared.", "properties": {"density": {"bar": "met", "least_change_taken_as_resolved": "10%"}, "Young's modulus": {"bar": "missed, with an error in a change of 20%, against a bar of 13% and 44% for predicting no change", "least_change_taken_as_resolved": "22%"}, "refractive index": {"bar": "missed, with an error in a change of 11%, against a bar of 3.5% and 22% for predicting no change", "least_change_taken_as_resolved": "13%"}, "mean bond length": {"bar": "missed, with an error in a change of 2.7% among films, against a bar of 2% and 22% for predicting no change", "least_change_taken_as_resolved": "4%"}, "mean coordination number": {"bar": "missed, with an error in a change of 13% (15% among films), against a bar of 10% and 69% for predicting no change", "least_change_taken_as_resolved": "17%"}}, "failed": {"Tauc gap, between like materials": "an error in a change of 29%, against a bar of 9% and 24% for predicting no change"}}, "atoms_in_the_cell": {"Ge": 40, "S": 21, "Te": 39}, "density_g_per_cm3": 4.757, "youngs_modulus_gpa": 24.594, "mean_coordination": 2.84, "mean_bond_length_angstrom": 2.538, "formation_energy_ev_per_atom": -0.037, "static_dielectric_constant": 23.502, "refractive_index": 4.084, "tauc_gap_ev": 0.407, "bulk_modulus_gpa": 17.406, "shear_modulus_gpa": 9.725, "electronic_dielectric_constant": 13.283, "hse06_gap_between_levels_at_gamma_ev": 0.73, "failures": [], "structure_from_the_learned_potential": {"cubic_cell_side_angstrom": 14.472, "positions_angstrom": {"Ge": [[5.846, 2.26, 2.347], [7.903, 4.605, 7.126], [2.794, 6.618, 10.602], [2.321, 2.282, 11.873], [5.525, 2.753, 12.985], [13.441, 6.692, 12.139], [4.402, 8.539, 4.141], [8.0, 0.28, 8.143], [5.918, 13.746, 0.812], [7.209, 6.999, 10.795], [2.297, 2.126, 4.878], [2.194, 4.236, 13.505], [2.795, 7.582, 7.925], [14.184, 7.304, 9.857], [9.382, 11.205, 1.077], [11.643, 13.126, 13.414], [8.842, 0.518, 2.564], [13.042, 3.539, 14.338], [7.338, 7.567, 0.512], [2.349, 0.676, 8.467], [11.198, 13.568, 10.117], [6.201, 6.194, 6.176], [6.494, 3.117, 10.453], [2.961, 12.451, 5.199], [9.518, 5.117, 9.004], [10.423, 13.51, 6.206], [14.089, 12.773, 5.272], [9.799, 5.437, 12.91], [12.784, 10.998, 12.808], [0.637, 8.868, 4.102], [1.963, 0.431, 0.986], [3.017, 9.751, 1.503], [12.83, 7.882, 7.788], [4.357, 9.034, 6.624], [11.415, 8.009, 12.962], [11.373, 8.637, 3.605], [10.746, 5.413, 5.544], [0.757, 13.434, 11.25], [11.027, 5.544, 2.014], [6.025, 10.012, 13.172]], "S": [[12.786, 5.636, 0.655], [1.239, 12.054, 6.696], [12.403, 9.553, 14.443], [6.012, 5.381, 9.808], [0.413, 1.111, 11.941], [6.364, 8.16, 7.231], [4.343, 0.295, 2.114], [7.269, 1.469, 3.932], [1.049, 5.504, 9.509], [9.151, 3.899, 5.42], [7.543, 6.224, 12.925], [12.031, 4.746, 3.867], [13.4, 7.768, 3.15], [8.137, 9.686, 14.028], [9.524, 12.921, 14.057], [4.689, 10.398, 2.956], [3.877, 1.132, 12.978], [10.235, 7.64, 1.95], [2.448, 7.792, 3.025], [9.257, 7.192, 9.835], [11.454, 0.351, 11.929]], "Te": [[0.842, 11.573, 13.087], [7.917, 12.851, 6.374], [0.793, 0.551, 3.471], [4.698, 8.071, 14.257], [0.563, 11.252, 3.166], [11.91, 11.333, 6.503], [6.185, 9.41, 10.6], [6.258, 6.766, 3.594], [7.347, 1.298, 14.325], [13.131, 14.105, 0.826], [1.4, 6.724, 13.247], [9.263, 3.351, 10.941], [3.249, 2.886, 9.557], [1.676, 9.11, 9.969], [3.846, 5.103, 6.588], [9.107, 4.225, 0.889], [11.086, 0.398, 4.179], [12.013, 5.113, 7.898], [0.959, 3.139, 1.043], [3.958, 3.903, 3.904], [2.954, 13.123, 9.946], [6.546, 2.425, 7.512], [3.81, 0.494, 6.319], [9.984, 7.867, 5.681], [0.658, 3.412, 6.43], [14.318, 1.075, 7.721], [13.525, 12.681, 9.301], [4.811, 11.503, 7.031], [10.651, 0.876, 8.211], [11.803, 9.683, 10.799], [7.341, 13.948, 10.499], [13.105, 4.087, 11.792], [11.317, 1.809, 0.82], [9.245, 11.864, 10.319], [10.959, 11.184, 3.621], [4.838, 12.338, 13.35], [0.66, 7.315, 6.309], [4.463, 4.468, 0.258], [7.492, 12.503, 2.552]]}}, "structure_relaxed_by_dft": {"cubic_cell_side_angstrom": 14.4, "positions_angstrom": {"Ge": [[5.873, 2.169, 2.319], [7.871, 4.543, 7.047], [2.811, 6.688, 10.903], [2.284, 2.433, 11.95], [5.58, 2.832, 12.954], [13.265, 6.716, 12.045], [4.553, 8.506, 4.009], [7.763, 0.179, 8.011], [5.988, 13.524, 0.809], [7.071, 6.924, 10.727], [2.312, 2.029, 4.972], [2.155, 4.328, 13.616], [2.742, 7.587, 7.803], [14.185, 7.417, 9.836], [9.509, 10.864, 1.104], [11.659, 13.042, 13.356], [8.961, 0.468, 2.531], [13.016, 3.469, 14.153], [7.193, 7.654, 0.371], [2.219, 0.683, 8.615], [11.002, 13.411, 10.096], [6.148, 6.135, 6.187], [6.348, 3.039, 10.373], [2.883, 12.329, 5.285], [9.422, 5.102, 8.942], [10.374, 13.36, 6.192], [13.925, 12.556, 5.278], [9.736, 5.397, 12.864], [12.774, 10.917, 12.771], [0.752, 8.829, 3.945], [2.159, 0.417, 0.933], [3.05, 9.641, 1.364], [12.693, 8.043, 7.889], [4.356, 9.019, 6.484], [11.178, 7.984, 12.924], [11.528, 8.792, 3.338], [10.764, 5.579, 5.477], [0.56, 13.448, 11.363], [11.02, 5.536, 1.987], [5.758, 9.915, 12.866]], "S": [[12.699, 5.588, 0.525], [1.141, 11.783, 6.7], [12.261, 9.474, 14.383], [5.901, 5.304, 9.727], [0.423, 1.218, 12.139], [6.348, 8.121, 7.167], [4.412, 0.113, 2.138], [7.413, 1.497, 3.862], [1.17, 5.656, 9.521], [9.144, 4.076, 5.268], [7.442, 6.121, 12.834], [12.057, 4.787, 3.837], [13.492, 7.754, 2.91], [7.806, 9.674, 13.71], [9.613, 12.724, 14.111], [4.883, 10.251, 2.666], [3.888, 1.25, 12.958], [10.21, 7.614, 1.905], [2.582, 7.711, 2.97], [9.11, 7.174, 9.752], [11.311, 0.322, 11.86]], "Te": [[0.895, 11.476, 13.137], [7.883, 12.63, 6.256], [0.972, 0.393, 3.488], [4.541, 7.896, 13.967], [0.808, 11.203, 3.021], [11.852, 11.316, 6.942], [5.936, 9.285, 10.312], [6.319, 6.582, 3.596], [7.36, 1.18, 14.212], [13.166, 14.085, 0.809], [1.24, 6.815, 13.281], [9.157, 3.324, 10.837], [3.14, 2.963, 9.57], [1.842, 9.146, 9.974], [3.742, 5.195, 6.592], [9.045, 4.226, 0.934], [11.175, 0.35, 4.23], [11.921, 5.23, 7.897], [0.933, 3.071, 1.155], [3.989, 3.743, 3.987], [2.817, 13.086, 10.111], [6.412, 2.394, 7.309], [3.726, 0.376, 6.5], [10.242, 8.107, 5.549], [0.598, 3.34, 6.419], [14.153, 1.019, 7.701], [13.375, 12.55, 9.253], [4.781, 11.437, 7.17], [10.382, 0.796, 8.185], [11.597, 9.69, 10.781], [7.035, 13.769, 10.38], [13.213, 4.086, 11.599], [11.267, 1.78, 0.818], [8.971, 11.74, 10.303], [11.215, 11.391, 3.312], [4.638, 12.227, 13.323], [0.539, 7.494, 6.253], [4.494, 4.573, 0.319], [7.632, 12.393, 2.571]]}}, "run_times": ["melt and quench on a learned NEP in LAMMPS, and an anneal on PET-MAD-S 1.6, 6 runs (100 atoms): 1,205 to 1,273 s each on 4 vCPUs (AMD EPYC).", "r²SCAN+rVV10 relaxation in VASP, 6 runs (100 atoms): 492 to 988 s each on 16 vCPUs (AMD EPYC, Intel Xeon).", "r²SCAN response to a field in VASP, 4 runs (100 atoms): 1,440 to 4,115 s each on 16 vCPUs (AMD EPYC, Intel Xeon).", "r²SCAN+rVV10 force constants in VASP, 4 runs (100 atoms): 668 to 1,282 s each on 16 vCPUs (AMD EPYC, Intel Xeon).", "r²SCAN+rVV10 elastic constants in VASP, 6 runs (100 atoms): 814 to 1,736 s each on 16 vCPUs (AMD EPYC, Intel Xeon).", "HSE06 levels in VASP, 4 runs (100 atoms): 158 to 245 s each on 16 vCPUs (AMD EPYC, Intel Xeon).", "r²SCAN optical spectrum in VASP, 4 runs (100 atoms): 734 to 876 s each on 16 vCPUs (AMD EPYC)."]}